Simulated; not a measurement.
{"formula": "Ti8Nb2Rh", "space_group": "C2/m", "property": "relaxed structure and formation energy", "method": {"name": "r²SCAN", "program": "dft", "known_error": "On alloys and other crystals with few anions or none in our tests, it missed measured formation enthalpies by 0.05 eV per atom and volumes by 1.5% on average. Its competing phases and elements may have used any of our builds. Put on one zero, their energies agreed within 0.13 meV per atom in nine of ten, but about one magnetic run in fifty ended in another state."}, "notes": ["A learned potential took the relaxation's first steps, and DFT finished it. No distortion of lower symmetry was looked for, except any that an order of spins or orbitals brings, so the crystal may be unstable against one.", "The hull is built from a list of measured and predicted phases of these elements, in the same method. Most of those were relaxed by a learned potential and then loosely by DFT, which in a few left the potential's cell as it was.", "In our tests the cohesive energies of 22 transition metals missed by 0.4 eV per atom on average, and a compound carries its elements' errors in proportion.", "The states at the Fermi level are averaged over about 0.1 eV.", "A label such as Ti1 counts that element's sites, in the structure's order.", "The formation energy is relative to ω-Ti (lower in r²SCAN than its usual form), bcc Nb and fcc Rh.", "Our list of phases has no other structure of this formula, so none was compared."], "caution": "Some of these results are doubtful; see the notes after them.", "structure": {"cell": {"a": 15.319, "b": 4.511, "c": 5.369, "beta": 90.49}, "sites": [["Ti", "4i", 0.0819, 0, 0.5854], ["Ti", "4i", 0.1692, 0, 0.0979], ["Ti", "4i", 0.3551, 0, 0.1987], ["Ti", "4i", 0.4554, 0, 0.7245], ["Nb", "4i", 0.2684, 0, 0.6488], ["Rh", "2a", 0, 0, 0]], "relaxed_in": "r²SCAN", "before_relaxation": {"source": "a calculated one from the Alexandria database", "space_group": "C2/m", "cell": {"a": 15.26, "b": 4.554, "c": 5.353, "beta": 90.61}, "sites": [["Ti", "4i", 0.0833, 0, 0.5821], ["Ti", "4i", 0.1708, 0, 0.0932], ["Ti", "4i", 0.3558, 0, 0.2021], ["Ti", "4i", 0.4552, 0, 0.7249], ["Nb", "4i", 0.2687, 0, 0.6503], ["Rh", "2a", 0, 0, 0]]}}, "values": {"formation_energy_eV_per_atom": -0.143, "energy_above_hull_meV_per_atom": 39, "cohesive_energy_eV_per_atom": 5.21, "band_gap_eV": 0.0, "states_at_fermi_level_per_eV_per_atom": 1.01, "unenhanced_sommerfeld_coefficient_mJ_per_K2_per_mol_of_atoms": 2.38, "density_g_per_cm3": 6.01, "volume_Å3_per_atom": 16.86, "magnetic_order": "antiferromagnetic", "kind_of_order_is_decided_in_this_method": false, "net_moment_μB_per_formula_unit": 0.0, "dimensions_of_bonding": 3, "is_polar": false, "nearest_neighbours_Å": {"Ti–Rh": 2.56, "Ti–Ti": 2.66, "Ti–Nb": 2.77}, "neighbours": {"Ti1": "1 Rh at 2.56 Å, 9 Ti at 2.66 to 3.07 Å and 3 Nb (1 at 2.87 and 2 at 3.46 Å) [1 more Rh at 3.37 Å]", "Ti2": "1 Rh at 2.64 Å, 7 Ti at 2.78 to 3.11 Å and 4 Nb (2 at 2.80, 1 at 2.86 and 1 at 3.31 Å)", "Ti3": "8 Ti at 2.71 to 3.20 Å and 4 Nb (1 at 2.77, 2 at 3.06 and 1 at 3.23 Å)", "Ti4": "2 Rh at 2.78 Å, 11 Ti at 2.78 to 3.25 Å and 1 Nb at 2.89 Å", "Nb": "12 Ti at 2.77 to 3.46 Å and 2 Nb at 2.82 Å", "Rh": "8 Ti (2 at 2.56, 2 at 2.64 and 4 at 2.78 Å) [cube]"}, "lowest_mixture_of_other_formulas": [{"formula": "Ti", "share_of_atoms": 0.545}, {"formula": "Ti2Rh", "space_group": "I4/mmm", "share_of_atoms": 0.273, "formation_energy_eV_per_atom": -0.667, "structure_is_from": "the Materials Project"}, {"formula": "Nb", "share_of_atoms": 0.182}], "energy_above_that_mixture_meV_per_atom": 39}, "notes_on_the_results": {"notes": ["The magnetic order is undecided, since the lowest states are too close to rank with confidence. DFT often gives a metal weak moments that the real one lacks, so this one's may not be real."]}, "run_times": {"relaxation_and_ground_state": ["The learned potential PET-MAD, first guess at the structure, which DFT may not use (11 atoms): 15 s on 4 vCPUs (AMD EPYC).", "r²SCAN single point, 3 runs (11 atoms): from 16 s (240 k-points, light settings) to 24 s (60 k-points, spin-polarised) on 4 vCPUs (AMD EPYC), summing to 61 s.", "r²SCAN single point, 14 runs (11 atoms): from 9 s (240 k-points, spin-polarised, light settings) to 43 s (480 k-points, spin-polarised) on 16 vCPUs (AMD EPYC), summing to 4.4 min.", "r²SCAN relaxation, 5 runs (11 atoms, 216 k-points, spin-polarised): from 49 s to 85 s (both of those: 7 steps) on 16 vCPUs (AMD EPYC), summing to 5.3 min.", "r²SCAN single point with band energies (11 atoms, 480 k-points, bands at 356 k-points, spin-polarised): 79 s on 16 vCPUs (AMD EPYC).", "Together these used 3.0 vCPU-hours."]}}